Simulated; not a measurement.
{"formula": "Cs2SrThO4", "space_group": "P2/m", "property": "relaxed structure and formation energy", "method": {"name": "r²SCAN", "program": "our DFT code", "known_error": "On oxides and halides in our tests, it missed measured formation enthalpies by 0.07 eV per atom and volumes by 1% on average. Its competing phases and elements may have used any of our builds. Put on one zero, their energies agreed within 0.13 meV per atom in nine of ten, but about one magnetic run in fifty ended in another state."}, "notes": ["A learned potential took the relaxation's first steps, and DFT finished it. No distortion of lower symmetry was looked for, except any that an order of spins or orbitals brings, so the crystal may be unstable against one.", "The values with spin–orbit coupling rest on a further run, with no atom moved. All the others leave it out. In our tests on ThN and ThTe, the coupling raised the formation energy by 0.01 eV per atom in our DFT code, but by 0.06 and 0.03 in VASP.", "The hull is built from a list of measured and predicted phases of these elements, in the same method. Most of those were relaxed by a learned potential and then loosely by DFT, which in a few left the potential's cell as it was.", "In our tests the cohesive energies of Th to Cm missed by up to 1 eV per atom.", "A label such as Cs1 counts that element's sites, in the structure's order.", "The formation energy is relative to bcc Cs, fcc Sr (ferromagnetic in r²SCAN, unlike the real metal; the moments lower that metal by about 8 meV per Sr atom), fcc Th and O₂ molecules.", "Our list of phases has no other structure of this formula, so none was compared.", "Thorium has no stable isotope, so this crystal is radioactive.", "The gap in r²SCAN is typically 20 to 30% too narrow, by our tests.", "With spin–orbit coupling a gap in r²SCAN is usually too narrow, so it needn't be nearer the real one than the gap without."], "structure": {"cell": {"a": 6.486, "b": 3.756, "c": 7.244, "beta": 107.77}, "sites": [["Cs", "1a", 0, 0, 0], ["Cs", "1e", 0.5, 0.5, 0], ["Sr", "1f", 0, 0.5, 0.5], ["Th", "1g", 0.5, 0, 0.5], ["O", "2m", 0.2554, 0, 0.6691], ["O", "2n", 0.2972, 0.5, 0.3275]], "relaxed_in": "r²SCAN", "before_relaxation": {"source": "a calculated one from the Alexandria database", "space_group": "P2/m", "cell": {"a": 6.538, "b": 3.783, "c": 7.296, "beta": 107.73}, "sites": [["Cs", "1a", 0, 0, 0], ["Cs", "1e", 0.5, 0.5, 0], ["Sr", "1f", 0, 0.5, 0.5], ["Th", "1g", 0.5, 0, 0.5], ["O", "2m", 0.2566, 0, 0.6686], ["O", "2n", 0.2984, 0.5, 0.3281]]}}, "values": {"formation_energy_eV_per_atom": -2.774, "energy_above_hull_meV_per_atom": 0, "cohesive_energy_eV_per_atom": 5.33, "band_gap_eV": 2.77, "gap_is_direct": true, "least_direct_gap_eV": 2.77, "density_g_per_cm3": 6.42, "volume_Å3_per_atom": 21.01, "magnetic_order": "none", "formation_energy_with_spin_orbit_eV_per_atom": -2.775, "band_gap_with_spin_orbit_eV": 2.66, "least_direct_gap_with_spin_orbit_eV": 2.66, "dimensions_of_bonding": 3, "is_polar": false, "nearest_neighbours_Å": {"Th–O": 2.28, "Sr–O": 2.56, "Cs–O": 3.04}, "neighbours": {"Cs1": "6 O (4 at 3.17 and 2 at 3.30 Å) [CsO₆ octahedron, angles 73 to 107°]", "Cs2": "6 O (2 at 3.04 and 4 at 3.08 Å)", "Sr": "6 O (4 at 2.56 and 2 at 2.60 Å) [SrO₆ octahedron, angles 76 to 104°]", "Th": "6 O (2 at 2.28 and 4 at 2.41 Å) [ThO₆ octahedron, angles 78 to 102°]", "O1": "1 Th at 2.28 Å, 2 Sr at 2.56 Å and 3 Cs (2 at 3.08 and 1 at 3.30 Å)", "O2": "2 Th at 2.41 Å, 1 Sr at 2.60 Å and 3 Cs (1 at 3.04 and 2 at 3.17 Å)"}, "shortest_distances_of_other_pairs_Å": {"Cs–Cs": 3.75, "Sr–Th": 3.75, "Sr–Sr": 3.76, "Th–Th": 3.76}, "lowest_mixture_of_other_formulas": [{"formula": "Cs2ThO3", "space_group": "C2/m", "share_of_atoms": 0.75, "formation_energy_eV_per_atom": -2.695, "structure_is_from": "Alexandria"}, {"formula": "SrO", "space_group": "Fm-3m", "share_of_atoms": 0.25, "formation_energy_eV_per_atom": -2.976, "structure_is_from": "the Materials Project"}], "energy_above_that_mixture_meV_per_atom": -9}, "notes_on_the_results": {"notes": ["Through its 6 O, Sr shares edges with 2 Sr and 4 Th. Through its 6 O, Th shares edges with 4 Sr and 2 Th. That count leaves out Cs.", "The relaxed crystal is itself among the listed phases, one from Alexandria.", "No moments survive from a start with parallel spins.", "The band gap is direct, at Γ."]}, "run_times": {"relaxation_and_ground_state": ["The learned potential PET-MAD, first guess at the structure, which DFT may not use (8 atoms): 12 s on 4 vCPUs (AMD EPYC).", "Our DFT code, r²SCAN single point, 3 runs (8 atoms): from 7 s (36 k-points) to 20 s (240 k-points) on 4 vCPUs (Intel Xeon), summing to 40 s.", "Our DFT code, r²SCAN relaxation (8 atoms, 54 k-points, 6 steps): 13 s on 4 vCPUs (Intel Xeon).", "Our DFT code, r²SCAN single point with band energies, 2 runs (8 atoms, 54 k-points): 9 s (bands at 13 k-points) and 14 s (bands at 115 k-points) on 4 vCPUs (Intel Xeon).", "Our DFT code, r²SCAN+SOC single point with band energies (8 atoms, 36 k-points, bands at 12 k-points): 18 s on 4 vCPUs (Intel Xeon).", "Our DFT code, r²SCAN+SOC single point with band energies (8 atoms, 36 k-points, with a search for the band edges over many further k-points): 6 s on 16 vCPUs (AMD EPYC).", "Together these used 8.7 vCPU-minutes."]}}